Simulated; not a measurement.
{"formula": "K2CeMgS4", "space_group": "P2/m", "property": "electric field gradients and quadrupole couplings", "method": {"name": "r²SCAN+rVV10", "program": "dft", "known_error": "In our tests on 74 crystals, 83 quadrupole couplings of various elements lay typically 10% from the measured ones, and within 25% four times in five, though small ones can be far off."}, "notes": ["The gradients are for atoms at rest. Vzz is the tensor's principal value of largest size. A coupling is the size of eQVzz/h, for the isotope's tabulated quadrupole moment Q (Stone, IAEA, INDC(NDS)-0833, 2021). A site's number counts its element's sites in the structure's order.", "Spin–orbit coupling is left out, which can move the gradients at and beside Ce. In our tests it moved some heavy elements' by next to nothing, and Bi's in Bi₂Se₃ by over half.", "The remaining notes are on the crystal's structure and ground state.", "r²SCAN leaves the 4f electron of trivalent Ce at the Fermi level, which can make an insulator a metal. A partly filled 4f shell has several states in r²SCAN, and a calculation can end in one that is up to 0.1 eV per atom above the lowest.", "The gap in r²SCAN+rVV10 is typically 20 to 30% too narrow, by our tests."], "caution": "Some of these results are doubtful; see the notes after them.", "values": {"sites": {"K1": {"Vzz_1e21_V_per_m2": -2.13, "asymmetry": 0.23, "isotope": "39K", "quadrupole_coupling_size_MHz": 3.11, "highest_NQR_line_MHz": 1.57}, "K2": {"Vzz_1e21_V_per_m2": -2.29, "asymmetry": 0.17, "isotope": "39K", "quadrupole_coupling_size_MHz": 3.33, "highest_NQR_line_MHz": 1.67}, "Ce": {"Vzz_1e21_V_per_m2": 7.85, "asymmetry": 0.83}, "Mg": {"Vzz_1e21_V_per_m2": -0.26, "asymmetry": 0.74, "Vzz_axis": "along b", "isotope": "25Mg", "quadrupole_coupling_size_MHz": 1.24, "highest_NQR_line_MHz": 0.342}, "S1": {"Vzz_1e21_V_per_m2": 0.52, "asymmetry": 0.73, "isotope": "33S", "quadrupole_coupling_size_MHz": 0.875, "highest_NQR_line_MHz": 0.475}, "S2": {"Vzz_1e21_V_per_m2": -1.33, "asymmetry": 0.93, "isotope": "33S", "quadrupole_coupling_size_MHz": 2.22, "highest_NQR_line_MHz": 1.26}}}, "structure": {"cell": {"a": 6.745, "b": 4.045, "c": 7.61, "beta": 107.85}, "sites": [["K", "1a", 0, 0, 0], ["K", "1e", 0.5, 0.5, 0], ["Ce", "1f", 0, 0.5, 0.5], ["Mg", "1g", 0.5, 0, 0.5], ["S", "2m", 0.2396, 0, 0.7036], ["S", "2n", 0.2703, 0.5, 0.3043]], "relaxed_in": "r²SCAN+rVV10", "starting_structure": "a calculated one from the Alexandria database"}, "ground_state": {"method": "r²SCAN+rVV10", "program": "dft", "energy_above_hull_meV_per_atom": 32, "magnetic_order": "none"}, "notes_on_the_results": {"notes": ["Where the asymmetry is near 1, Vzz's sign and axis say little.", "The remaining notes are on the crystal's structure and ground state.", "Its Ce comes out tetravalent, with no moment, which is doubtful in a compound without N, O, F or Cl: in our tests Ce was trivalent in all 30 such compounds that had a gap and a measured structure, though most of their formulas ask for that. So the real crystal, if it exists, may have moments on Ce, and then a narrower gap or none, whatever the method's usual error."]}, "run_times": {"this_property": ["r²SCAN+rVV10 single point with electric field gradients (8 atoms, 200 k-points): 45 s on 4 vCPUs (Intel Xeon)."]}}